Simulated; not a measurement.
{"formula": "Pa2Os2In", "space_group": "P4/mbm", "property": "Mössbauer parameters", "of": {"nucleus": "189Os"}, "method": {"name": "r²SCAN", "program": "dft", "known_error": "These runs use's own PAW data, which differ from the ground state's."}, "notes": ["The parameters are for atoms at rest. Velocities are for the γ ray of 36.2 keV. The coupling is eQVzz, for the ground level's tabulated quadrupole moment Q of +860 mb (Stone, IAEA, INDC(NDS)-0833, 2021).", "The isomer shift is against a source of ¹⁸⁹Ir, from the density at the nucleus by a straight line that is fitted to the measured shifts of 5 sites. So few sites, none of them in an alloy, make the known error itself unsure, and three of them are complex ions, which we calculated in salts of our own choice. We haven't compared this nucleus's calculated couplings with measured ones.", "Spin–orbit coupling is left out, which can move the gradients at and beside Pa, Os and In. In our tests it moved some heavy elements' by next to nothing, and Bi's in Bi₂Se₃ by over half.", "The remaining notes are on the crystal's structure and ground state.", "Few compounds of Pa have been made, so a missing competing phase is likelier than usual.", "DFT can miss strong correlation in the 5f bands of protactinium, so the real states at the Fermi level may be quite different."], "structure": {"cell": {"a": 7.659, "c": 3.576}, "sites": [["Pa", "4g", 0.1662, 0.6662, 0], ["Os", "4h", 0.3634, 0.8634, 0.5], ["In", "2b", 0, 0, 0.5]], "relaxed_in": "r²SCAN", "starting_structure": "a calculated one, made by putting other elements into a structure from the Materials Project or the Crystallography Open Database and relaxing it with the learned potential PET-OMat"}, "values": {"sites": {"Os": {"isomer_shift_mm_per_s": -2.16, "quadrupole_coupling_mm_per_s": 16.2, "Vzz_1e21_V_per_m2": 22.7, "asymmetry": 0.44, "Vzz_axis": "along c"}}}, "ground_state": {"method": "r²SCAN", "program": "dft", "energy_above_hull_meV_per_atom": 8, "magnetic_order": "none"}, "notes_on_the_results": {"notes": ["By Löwdin's projections in the DFT code, Os's d orbitals hold 6.97 electrons, and dxy + dx²−y² − (dxz + dyz)/2 − dz² is −0.02, with z along the axis of Vzz. These counts move charge from anions to cations, so they compare only between sites with like neighbours, and to about 0.03 electron. A positive imbalance makes Vzz more positive, but uneven p orbitals, which aren't counted, often outweigh it."]}, "run_times": {"this_property": ["r²SCAN single point with electric field gradients (10 atoms, 1,944 k-points): 1.8 min on 4 vCPUs (Intel Xeon).", "r²SCAN single point with electric field gradients on a coarser k-mesh as a check (10 atoms, 882 k-points): 74 s on 4 vCPUs (Intel Xeon).", "r²SCAN single point (10 atoms, 448 k-points): 27 s on 4 vCPUs (AMD EPYC).", "Together these used 14 vCPU-minutes."]}}